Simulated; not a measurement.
{"formula": "Cu2In2Te3S", "space_group": "C2", "property": "lattice thermal conductivity", "of": {"temperature_K": 600}, "method": {"name": "the phonons' Boltzmann equation with three-phonon, four-phonon and isotope scattering, and wave-like tunnelling between branches, on forces from r²SCAN+rVV10", "program": "The DFT code, phono3py 4.13 and FourPhonon 1.3, with our own scripts for the force constants", "known_error": "In our tests near 300 K, some in PBEsol, crystals that were too anharmonic for this method or had imaginary modes came out at 0.3 to 4 times the measured value."}, "notes": ["Te and S are ordered here on sites with like surroundings, over which a real sample may mix them at random. The conductivity is the ordered model's. Scattering by disorder is left out, so the disordered alloy's may be several times lower, above all where it mixes unlike masses.", "An element's sites are numbered in the order in which the structure lists them.", "Wavevectors q are in the reciprocal axes of the conventional cell.", "The values leave out spin–orbit coupling.", "The remaining notes are on the crystal's structure and ground state.", "r²SCAN+rVV10 puts Cu's and Ag's filled d levels too high, so such a compound's gap is typically 0.6 to 1.1 eV too narrow, and can close.", "With spin–orbit coupling a gap in r²SCAN+rVV10 is usually too narrow, so it needn't be nearer the real one than the gap without."], "caution": "Some of these results are doubtful; see the notes after them.", "structure": {"cell": {"a": 13.473, "b": 6.014, "c": 6.04, "beta": 116.6}, "sites": [["Cu", "4c", 0.1131, 0, 0.8351], ["In", "4c", 0.1203, 0.4564, 0.3844], ["Te", "2a", 0, 0.759, 0], ["Te", "4c", 0.2492, 0.7257, 0.7884], ["S", "2b", 0, 0.2036, 0.5]], "relaxed_in": "r²SCAN+rVV10", "starting_structure": "a calculated one from the Open Quantum Materials Database"}, "values": {"conductivity_W_per_m_K": null}, "ground_state": {"method": "r²SCAN+rVV10", "program": "dft", "energy_above_hull_meV_per_atom": 20, "magnetic_order": "none"}, "notes_on_the_results": {"notes": ["The conductivity isn't settled, since in displacements as large as thermal motion's at 600 K the cubic forces are 32.1% of the harmonic ones, and we trust force constants of the lattice at rest only up to 30%. Its phonons' widths are on average 4.8% of their frequencies. The fitted force constants give no imaginary phonon.", "The solution itself came to 2.50 W/(m K), as a mean over directions. That and the figures below may be far off, and count as no values. In our tests, crystals that were too anharmonic mostly came out at 0.4 to 0.9 times their measured conductivities, but CuI at 4 times. The force constants were fitted to the forces in 178 randomly displaced supercells, with Born charges found by perturbation theory with r²SCAN.", "By direction, the solution came to 2.58 W/(m K) along a, 2.40 along b and 2.53 along c.", "The heat capacity is 1.50 MJ/(m³ K). In displacements as large as classical thermal motion's, the cubic forces are 32% of the harmonic ones. The strongest bonds set that figure, which says little of a loosely held atom. Over all the modes, most of which carry little heat, the phonons' widths are on average 4.8% of their frequencies, and would be 2.0% without four-phonon scattering. Four-phonon collisions make 25% of the scattering of those that carry the heat.", "Half of the heat is carried by phonons below 29 cm⁻¹, and nine tenths below 63, in a spectrum that reaches 295 and whose widest gap runs from 189 to 277. Half is carried by free paths of over 53 nm, in modes that hold 0.65% of the heat capacity. Half is carried by phonons that are faster than 1.9 km/s, and half by those that live longer than 23 ps. These medians follow whichever modes still carry the heat, so more scattering can raise them.", "By frequency, in steps of 10 cm⁻¹ from zero, the shares of the heat are 2, 27, 22, 19, 13, 5, 4, 2 and 2%, with 3% above 90. By branch, counted from the lowest at each wavevector, the first 6 carry 32, 27, 24, 2, 3 and 3%, and the other 18 together 10%.", "These are the 8 modes with the largest shares of the heat on this mesh of 1,210 wavevectors, each with its number of equivalent wavevectors, its frequency, speed and lifetime, and their joint share: branch 3 at q = (0, 1/11, 0), ×2, 18 cm⁻¹, 3.5 km/s, 84 ps, 2.4%; branch 3 at q = (1/5, 1/11, 0), ×4, 29 cm⁻¹, 3.7 km/s, 41 ps, 2.3%; branch 3 at q = (0, 0, 1/11), ×2, 22 cm⁻¹, 3.8 km/s, 60 ps, 2.1%; branch 3 at q = (1/5, 0, 0), ×2, 20 cm⁻¹, 3.5 km/s, 68 ps, 2.0%; branch 3 at q = (1/5, 0, −1/11), ×2, 23 cm⁻¹, 3.8 km/s, 54 ps, 1.9%; branch 1 at q = (1/5, 0, −1/11), ×2, 10 cm⁻¹, 2.0 km/s, 180 ps, 1.9%; branch 3 at q = (0, 1/11, 1/11), ×4, 30 cm⁻¹, 3.9 km/s, 30 ps, 1.9%; branch 1 at q = (0, 0, 1/11), ×2, 10 cm⁻¹, 2.2 km/s, 150 ps, 1.8%. The modes nearest Γ also stand for the longer waves that the mesh misses, so their shares, and those of the lowest frequencies, depend on the mesh. The four-phonon rates are sampled at random, so the lifetime and share of a mode that is scattered mostly that way can be far off.", "It would be 37% higher without four-phonon scattering, the same with one isotope of each element, and the same by relaxation times, which treat every collision as resisting the flow. Tunnelling between modes gives 5% of it, or 0.12 W/(m K), which is left out of the shares of the heat above. Our own correction for the longest sound waves, which phono3py's mesh samples poorly, gives 13% of the conductivity. In grains of 100 nm, whose walls scatter every phonon, it is 1.55 W/(m K), or 62% as much. Of the heat in those grains, tunnelling aside, half is carried below 37 cm⁻¹ and nine tenths below 77, and the lowest three branches carry 72%. With the bulk crystal's tunnelling, the conductivity within such a grain is 1.58 W/(m K) along a, 1.54 along b and 1.58 along c. Tunnelling isn't calculated again for the mean values without four-phonon scattering, with one isotope of each element and in grains, but is held at 0.12 W/(m K).", "By the fitted force constants, the lowest optical mode at Γ is 53 cm⁻¹, with 40% of its kinetic energy on Te (20% on Te1 and 20% on Te2), 37% on In and 20% on Cu; and the lowest mode of the waves that double the cell, at q = (1/2, 1/2, 1/2), is 36 cm⁻¹, with 51% of its kinetic energy on Te (42% on Te2) and 38% on In. Under 40 cm⁻¹ the fit can be off by tens of cm⁻¹, and can hide a weak instability.", "At 600 K its phonons are strongly damped. Heat then also shifts their frequencies, which is left out, and can change the value by a third or more.", "A separate calculation of its harmonic spectrum, by frozen waves, found no imaginary mode at its own wavevectors."]}, "run_times": {"this_property": ["Drawing of randomly displaced supercells: 2 s on 4 vCPUs (AMD EPYC).", "r²SCAN+rVV10 single point, 182 runs: from 13 s (32 atoms, 16 k-points) to 74 s (40 atoms, 60 k-points) on 16 vCPUs, summing to 87 min.", "r²SCAN DFPT permittivity and Born charges with their ground state (8 atoms, 200 k-points, further k-points of its own for the field's response): 7 s on one H100 GPU.", "phono3py and FourPhonon, phonon Boltzmann transport with three-phonon scattering and randomly sampled four-phonon processes, after a fit of force constants to given forces (8 atoms, 1,210 three-phonon q-points): 4.4 min on 16 vCPUs (AMD EPYC).", "Together these used 24 vCPU-hours and 7 s of an H100."]}}